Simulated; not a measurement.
{"formula": "TiVMo6", "space_group": "P4/mmm", "property": "orbital make-up of the electronic states", "method": {"name": "r²SCAN, with Löwdin's projections of the states", "program": "our DFT code", "known_error": "In our tests on 61 crystals, our DFT code and VASP agreed within 0.05 eV on a centre and 1 point on a share nine times in ten, but another choice of orbitals often changes a share by 10 to 60% of itself, and typically moves a centre by 0.1 eV, or by 0.3 for an early metal's d and 0.7 for a metal's p."}, "notes": ["Our DFT code projects the states on free atoms' orbitals, made orthogonal by Löwdin's method, and our own script averages over energy, so counts and shares are approximate.", "A shell's centre is the mean energy of the middle 80% of its filled states, over all its element's atoms, and its marks are the means around their 10% and 90% points. Its count includes its share of the bonds, so a formally empty shell has one too.", "Energies are from the Fermi level, and states are counted down to −17 eV. A shell may have gaps between its marks, so its centre is a mean and needn't be a level. Weight in a distant band can pull a mark far out, and the centre too.", "Densities of states are of both spins, and are converged to about 5%, except beside narrow peaks and in dips. Those at the Fermi level are averaged over about 0.1 eV, so beside a steep edge they take in its tail.", "The rest of the states lies in shells that aren't named, such as most elements' outer s, or in no orbital, as between the atoms. Most metals' empty p shells aren't projected on, so their neighbours' counts and shares take in part of that weight."], "structure": {"cell": {"a": 4.422, "c": 6.248}, "sites": [["Ti", "1a", 0, 0, 0], ["V", "1d", 0.5, 0.5, 0.5], ["Mo", "1b", 0, 0, 0.5], ["Mo", "1c", 0.5, 0.5, 0], ["Mo", "4i", 0, 0.5, 0.2535]], "relaxed_in": "r²SCAN", "starting_structure": "a calculated one from the Open Quantum Materials Database"}, "values": {"filled_shells": {"Ti 3d": {"electrons_per_atom": 2.8, "centre_eV": -1.67, "lower_mark_eV": -3.8, "upper_mark_eV": -0.4}, "V 3d": {"electrons_per_atom": 3.8, "centre_eV": -1.66, "lower_mark_eV": -3.7, "upper_mark_eV": -0.4}, "Mo 4d": {"electrons_per_atom": 5.2, "centre_eV": -2.42, "lower_mark_eV": -4.1, "upper_mark_eV": -0.7}}, "states_at_the_fermi_level_per_eV_per_atom": 0.55, "mean_states_per_eV_per_atom_in_ranges_from_the_fermi_level": {"−1.5 to 0 eV": 1.19, "−0.3 to 0 eV": 0.64, "0 to 0.3 eV": 0.51, "0 to 1.5 eV": 0.64}, "shares_at_the_fermi_level_percent": {"Mo 4d": 58, "Ti 3d": 12, "V 3d": 11, "the rest": 19}, "states_at_the_fermi_level_per_eV_per_atom_of_its_element": {"Ti 3d": 0.52, "V 3d": 0.49, "Mo 4d": 0.42}}, "ground_state": {"method": "r²SCAN", "program": "our DFT code", "energy_above_hull_meV_per_atom": 26, "magnetic_order": "none"}, "notes_on_the_results": {"notes": ["Within 1.5 eV of the Fermi level the density of states, per eV and atom and averaged over about 0.1 eV, is highest (1.60) at −1.00 eV. It stays above half of that from −1.88 to −0.28 eV, which reaches beyond those 1.5 eV. Within 1.5 eV of the Fermi level it is lowest (0.44) at +0.45 eV."]}, "run_times": {"this_property": ["Our DFT code, r²SCAN single point with density of states (8 atoms, 384 k-points, 2,475-point k-mesh for the density of states): 13 s on 16 vCPUs (AMD EPYC)."]}}